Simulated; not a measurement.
{"material": "amorphous HfAl₂O₅", "defect": "Ca in place of Al", "method": "These results are calculated by density functional theory, in the hybrid HSE06 unless a key names another functional. The film is modelled by 6 periodic cells, with no surface, which were chosen from 8 for a low energy and a wide gap. First the learned potential PET-MAD-S 1.6 quenched them from the melt at about 70 K/ps, with springs to keep hot anions from pairing. r²SCAN then aged each by keeping whichever of over 100 local disturbances lowered it, and r²SCAN+rVV10 relaxed it to zero stress. Plain r²SCAN then relaxed its atoms once more. Each site is a random Al atom of a cell. The film only relaxes about the defect, and isn't melted or annealed with it, so an impurity that was there during growth may be bonded otherwise. Our plane-wave PAW DFT code relaxed each charge at fixed volume and spin, first in r²SCAN (500 eV) from distorted starts and from the neighbouring charges' structures, and then in HSE06 (450 eV) from the best of those, at the k-point (¼, ¼, ¼), with Γ too for the band edges. Spin–orbit coupling and zero-point motion are left out. Charged cells have Kumagai and Oba's correction, and vertical levels that of Gake et al., both in our own code, with the film's dielectric constants from perturbation theory in r²SCAN, at Γ in one to three of its cells.", "known_error": "In our tests, mostly on vacancies, H and main-group guests in oxides and nitrides, a site's thermodynamic level in HSE06 moved by 0.05 eV in VASP at the same structures (root mean square), by 0.2 in a cell four times as large, and by 0.2 with 60% more starts, which moved a mean of six sites by 0.1. Most hardly moved, and a few by 1 eV or more. Those starts moved HSE06's vertical levels by 0.4 eV, and formation energies in both HSE06 and r²SCAN by 0.2, apart from two sites in Si₃N₄. Where we compared them, HSE06's gaps of such cells lay from about 1.5 eV under measured ones (SiO₂ and AlN) to about 1 over (Nb₂O₅), so whether a level near an edge is in a real film's gap isn't settled.", "check_against_measurements": "In HSE06, eleven vertical levels in amorphous oxides were 0.9 eV from measured absorption, photoemission and detrapping energies (root mean square), which misses our bar of 0.6, though an absorption also has the attraction that these leave out. The error in a change was 1.2 eV, against 2.1 for predicting none. HSE06's thermodynamic levels in two silicate glasses failed against redox potentials in melts: under 80% of pairs were in order, and changes were worse than predicting none. A melt compensates each charge and these cells don't, and the errors follow the defect's charge, by about 1 eV for each unit.", "definitions": "A level is the Fermi level at which two relaxed charges are equal in energy, whatever barrier lies between them. A vertical level keeps the atoms of its first charge, and has no attraction between electron and hole. Each method's edges are its own highest filled and lowest empty levels of the same cell with nothing added. They can be tail states, and they and the film's own traps can lie on the miscoordinated atoms that a fast quench leaves. U is the level at which a charge gains an electron less that at which it loses one. It is given only at sites where every carrier is on or beside the defect, and the spin on the Ca changes in both steps with no bond between anions made or broken, so its mean needn't be the difference of the mean levels. A carrier counts as spread if under about half of it lies in a sphere of 15 atoms' volume. So small a cell can't hold a shallow, hydrogen-like state. A state with no unpaired electron is spin-restricted. Each method has its own state of each charge, which is the lowest that it found, except that one with a spread carrier has to be 0.7 eV lower to count, and one with a carrier trapped elsewhere 0.5 eV. Charges that weren't tried can be lower, as the film itself can trap further carriers. A bond is any contact within 0.45 Å of the covalent radii's sum that no third atom bridges at over 80°. Formation energies have the Fermi level at the method's own valence edge, and exchange atoms with fcc Ca and fcc Al. They leave out what the glass itself gained, where undoing the defect shows a gain. If the Ca held all the change, its formal valence would be the charge plus 3. An atom's spin or share is that in its Voronoi cell.", "charges_tried": ["0", "−1"], "site": "4 of 6", "place_angstrom": [9.82, 8.04, 5.86], "bonds_of_the_Al_that_was_there_in_r2scan": "O at 1.77, O at 1.81, O at 1.84, O at 1.87, O at 1.90 Å", "the_host_cells_atoms_by_number_of_bonds_in_r2scan": {"Al": {"4": 11, "5": 14, "6": 3}, "Hf": {"5": 1, "6": 5, "7": 7, "8": 1}, "O": {"3": 56, "4": 14}}, "structure_before_relaxing_made_from_the_r2scan_host": {"lattice_angstrom": [[10.934, -0.14, -0.253], [-0.141, 10.723, 0.307], [-0.256, 0.307, 10.741]], "positions_angstrom": {"Al1": [0.9, 2.64, 5.91], "Al2": [6.84, 1.38, 4.79], "Al3": [3.0, 7.56, 7.32], "Al4": [10.13, 5.94, 3.9], "Al5": [8.46, 6.09, 8.1], "Al6": [3.9, 10.09, 0.85], "Al7": [1.89, 6.0, 2.63], "Al8": [7.35, 5.9, 5.12], "Al9": [3.39, 3.3, 1.44], "Al10": [8.33, 7.01, 1.86], "Al11": [2.04, 9.38, 3.43], "Al12": [5.08, 3.22, 9.23], "Al13": [4.95, 5.26, 10.71], "Al14": [5.94, 6.22, 2.27], "Al15": [8.97, 0.22, 1.01], "Al16": [10.55, 1.04, 7.69], "Al17": [1.89, 9.73, 9.58], "Al18": [10.2, 8.96, 8.16], "Al19": [4.28, 7.53, 0.59], "Al20": [4.8, 0.83, 2.6], "Al21": [3.01, 4.69, 5.43], "Al22": [5.06, 3.91, 3.64], "Al23": [5.84, 6.25, 7.98], "Al24": [6.7, 0.94, -0.03], "Al25": [0.56, 5.75, 6.93], "Al26": [4.24, 2.04, 6.36], "Al27": [8.37, 3.32, 3.87], "Hf28": [4.0, 7.22, 4.4], "Hf29": [5.2, 9.39, 6.72], "Hf30": [0.33, 3.38, 2.32], "Hf31": [2.12, 2.41, 9.11], "Hf32": [7.44, 0.82, 7.65], "Hf33": [1.56, 6.05, 10.22], "Hf34": [10.25, 0.5, 3.95], "Hf35": [8.27, 3.82, 0.59], "Hf36": [10.69, 8.16, 0.79], "Hf37": [6.69, 8.68, 10.14], "Hf38": [0.94, 0.61, 0.81], "Hf39": [10.09, 3.58, 8.93], "Hf40": [7.44, 9.19, 4.22], "Hf41": [1.86, 10.45, 6.56], "O42": [3.47, 10.21, 2.67], "O43": [1.66, 6.58, 8.1], "O44": [9.22, 10.41, 8.23], "O45": [0.13, 1.85, 9.86], "O46": [1.21, 11.11, 8.51], "O47": [4.93, 4.64, 1.82], "O48": [6.63, 3.05, 3.89], "O49": [6.11, 0.31, 3.58], "O50": [8.25, 7.4, 5.01], "O51": [1.39, 4.44, 6.02], "O52": [7.1, 5.65, 6.84], "O53": [1.16, 10.37, 4.58], "O54": [1.91, 2.19, 1.54], "O55": [6.97, 10.4, 6.09], "O56": [7.01, 7.81, 2.64], "O57": [2.44, 1.8, 5.98], "O58": [3.19, 5.27, 3.77], "O59": [5.22, 0.73, 0.87], "O60": [6.11, 3.84, 10.69], "O61": [9.22, 3.45, 2.39], "O62": [10.06, 10.07, 0.39], "O63": [6.19, 1.78, 9.06], "O64": [8.75, 7.68, 0.3], "O65": [9.27, 7.61, 7.56], "O66": [0.29, 8.8, 9.83], "O67": [1.02, 6.71, 1.07], "O68": [3.43, 6.35, 10.47], "O69": [-0.01, 1.0, 6.14], "O70": [8.74, 4.92, 4.53], "O71": [2.76, 9.15, 8.17], "O72": [6.19, 1.91, 6.39], "O73": [0.29, 9.06, 6.97], "O74": [4.41, 7.23, 2.35], "O75": [7.53, 10.19, 0.2], "O76": [0.53, 2.8, 7.7], "O77": [6.3, 9.81, 8.47], "O78": [2.5, 0.6, 10.35], "O79": [4.18, 0.24, 6.24], "O80": [8.42, 4.79, 9.39], "O81": [3.49, 6.19, 6.14], "O82": [5.21, 9.02, 0.2], "O83": [3.61, 3.36, 10.44], "O84": [7.11, 7.07, 8.9], "O85": [5.04, 4.98, 8.83], "O86": [10.49, 1.15, 1.88], "O87": [10.36, 3.62, 0.23], "O88": [-0.1, 6.77, 5.61], "O89": [3.15, 8.67, 5.77], "O90": [0.32, 2.59, 4.22], "O91": [8.98, 2.14, 7.96], "O92": [8.61, 1.71, 4.59], "O93": [10.08, 5.15, 7.61], "O94": [7.62, 5.42, 1.79], "O95": [0.99, 9.52, 2.05], "O96": [8.11, 1.76, 0.65], "O97": [5.64, 8.34, 5.02], "O98": [4.2, 2.47, 2.83], "O99": [4.32, 3.54, 5.32], "O100": [2.15, 4.62, 1.44], "O101": [9.31, 9.54, 5.07], "O102": [4.77, 7.62, 7.74], "O103": [9.88, 7.18, 2.62], "O104": [5.92, 6.62, 0.36], "O105": [5.86, 5.68, 4.08], "O106": [2.15, 7.62, 3.52], "O107": [1.23, 4.25, 9.55], "O108": [3.85, 2.57, 8.04], "O109": [8.52, 10.3, 2.91], "O110": [0.46, 5.19, 3.32], "O111": [2.63, 8.92, 11.02], "Ca112": [9.82, 8.04, 5.86]}}, "gap_in_hse06_ev": 5.54, "gap_in_r2scan_ev": 4.41, "levels": [{"charges": "0/−1", "above_valence_edge_in_hse06_ev": 1.27, "below_conduction_edge_in_hse06_ev": 4.27, "above_valence_edge_in_r2scan_ev": 0.53, "notes_on_hse06": ["Here the spin changes on the atoms beside the Ca, and hardly on the Ca itself."]}], "vertical_levels": [{"from_charge": "0", "to_charge": "−1", "above_valence_edge_in_hse06_ev": 3.04, "below_conduction_edge_in_hse06_ev": 2.5}], "states_in_hse06": [{"charge": "0", "unpaired_electrons": 1, "carriers": "on or beside the defect", "lowest_of_the_charges_tried_at_fermi_levels": "below 1.27 eV", "formation_energy_in_r2scan_ev": 3.78, "bonds_of_the_added_Ca": "O at 2.12, O at 2.22, O at 2.23, O at 2.34, O at 2.37, O at 2.66 Å", "atoms_with_most_spin": [{"atom": "O101", "spin": 0.75, "from_the_added_atom_angstrom": 2.2, "bonds": "Hf at 2.04, Hf at 2.14, Ca at 2.23 Å"}, {"atom": "O109", "spin": 0.2, "from_the_added_atom_angstrom": 3.2, "bonds": "Al at 1.79, Hf at 2.13, Hf at 2.28 Å"}], "other_minima": [{"uncorrected_energy_over_this_in_hse06_ev": 0.23, "unpaired_electrons": 1}, {"uncorrected_energy_over_this_in_hse06_ev": 0.33, "unpaired_electrons": 1}], "unpaired_electrons_tried_in_either_method": [1], "starts": {"HSE06": 4, "r²SCAN": 12}, "largest_force_ev_per_angstrom": 0.03, "relaxed_positions_of_atoms_that_moved_over_0.15_angstrom": {"Al4": [10.15, 5.62, 3.97], "Al5": [8.6, 6.15, 8.39], "Al10": [8.36, 7.0, 2.08], "Al11": [1.98, 9.37, 3.21], "Al17": [2.09, 9.89, 9.49], "Al18": [10.32, 8.9, 8.07], "Al25": [0.61, 5.63, 7.02], "Hf34": [10.23, 0.72, 3.93], "Hf36": [10.64, 8.14, 0.29], "Hf38": [0.9, 0.52, 0.7], "Hf40": [7.28, 9.14, 4.32], "O44": [9.27, 10.33, 8.04], "O45": [0.14, 1.74, 9.74], "O46": [1.48, 11.27, 8.36], "O50": [8.1, 7.53, 5.12], "O51": [1.52, 4.35, 6.14], "O52": [7.22, 5.7, 6.96], "O53": [1.07, 10.25, 4.46], "O57": [2.51, 1.8, 5.8], "O64": [8.69, 7.7, 0.52], "O65": [9.75, 7.47, 8.92], "O66": [0.44, 9.37, 9.75], "O71": [2.97, 9.2, 8.13], "O73": [0.46, 9.05, 6.98], "O87": [10.32, 3.47, 0.23], "O88": [-0.01, 6.39, 5.63], "O95": [0.94, 9.4, 1.84], "O96": [8.09, 1.74, 0.83], "O97": [5.5, 8.4, 5.07], "O101": [9.13, 9.86, 5.11], "O103": [9.84, 7.02, 2.93], "O109": [8.64, 10.16, 3.04], "Ca112": [10.63, 8.25, 4.75]}}, {"charge": "−1", "unpaired_electrons": 0, "lowest_of_the_charges_tried_at_fermi_levels": "above 1.27 eV", "formation_energy_in_r2scan_ev": 4.31, "correction_included_in_hse06_ev": 0.02, "bonds_of_the_added_Ca": "O at 2.16, O at 2.20, O at 2.21, O at 2.25, O at 2.40 Å", "other_minima": [{"uncorrected_energy_over_this_in_hse06_ev": 0.07, "unpaired_electrons": 0}], "unpaired_electrons_tried_in_either_method": [0], "starts": {"HSE06": 2, "r²SCAN": 9}, "largest_force_ev_per_angstrom": 0.041, "relaxed_positions_of_atoms_that_moved_over_0.15_angstrom": {"Al2": [6.89, 1.4, 4.97], "Al18": [10.31, 8.87, 8.24], "Al24": [6.76, 0.61, 0.11], "Hf32": [7.43, 0.67, 7.92], "Hf34": [10.36, 0.72, 4.05], "Hf40": [7.13, 9.32, 3.79], "O44": [9.32, 10.31, 8.17], "O46": [1.36, 11.18, 8.55], "O49": [6.03, 0.43, 3.73], "O50": [7.84, 7.64, 4.89], "O56": [6.92, 7.73, 2.46], "O62": [10.04, 10.05, 0.56], "O63": [6.08, 1.66, 9.23], "O65": [9.41, 7.49, 7.84], "O66": [0.37, 8.93, 9.95], "O70": [8.68, 5.04, 4.44], "O72": [6.19, 1.91, 6.55], "O73": [0.48, 9.16, 7.14], "O75": [7.71, 10.24, -0.53], "O77": [6.23, 9.58, 8.34], "O81": [3.31, 6.23, 6.06], "O82": [5.34, 9.08, 0.28], "O96": [8.15, 1.76, 0.46], "O97": [5.43, 8.54, 4.72], "O101": [9.07, 9.88, 4.09], "O102": [4.8, 7.53, 7.48], "O109": [7.45, 10.35, 2.01], "Ca112": [9.73, 8.39, 5.63]}}]}